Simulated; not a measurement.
{"formula": "Mn2Co3Ga", "space_group": "P-3m1", "property": "magnetic ground state among collinear orders", "method": {"name": "r²SCAN", "program": "dft", "known_error": "On metals of V to Ni other than oxides and halides in our tests, it told rightly whether a magnet has a net moment or is an antiferromagnet in 82 of 96, made strong magnets' net moments 14% too large on average, and gave moments to 13 of 22 that have no magnetic order. Its competing phases and elements may have used one too. Put on one zero, their energies agreed within 0.13 meV per atom in nine of ten, but about one magnetic run in fifty ended in another state."}, "notes": ["The moments are spins alone, and a site's is that within a sphere whose radius is about 0.4 of its atom's shortest bond.", "A label such as Mn1 counts that element's sites, in the structure's order.", "r²SCAN puts the magnetic metals Cr, Fe and Co too low in energy beside many of their compounds, so one that has been made can seem unstable, most of all where that element is among its competing phases.", "r²SCAN can give a metal moments that are too large, or that the real one lacks, and can choose the wrong order.", "r²SCAN's large moments on Mn made several metals' volumes over 5% too large in our tests."], "caution": "Some of these results are doubtful; see the notes after them.", "values": {"magnetic_order": "antiferromagnetic", "kind_of_order_is_decided_in_this_method": false, "net_moment_μB_per_formula_unit": 0.0, "site_moments_μB": {"Mn1": [3.16, -3.16], "Mn2": [3.1, -3.1], "Mn3": [3.08, -3.08], "Co1": [1.22, -1.22, 1.04, -1.04], "Co2": [1.1, -1.1, 1.05, -1.05], "Co3": [1.27, -1.27, 1.2, -1.2], "Ga": [0.08, -0.08, 0.0]}, "list_of_orders": [{"order": "parallel spins", "energy_meV_per_magnetic_atom": 0}, {"order": "the ground state's order (spins opposed in none of the Co1–Mn1 pairs at 2.45 Å, none of the Co1–Mn3 pairs at 2.45 Å, half of the Co2–Mn3 pairs at 2.46 Å and none of the Co3–Mn3 pairs at 2.47 Å)", "energy_meV_per_magnetic_atom": 1.6}, {"order": "spins opposed in none of the Co1–Mn1 pairs at 2.45 Å, none of the Co1–Mn3 pairs at 2.45 Å, all of the Co2–Mn3 pairs at 2.46 Å and none of the Co3–Mn3 pairs at 2.47 Å", "energy_meV_per_magnetic_atom": 7.3}, {"order": "spins opposed in all of the Co1–Mn1 pairs at 2.45 Å, none of the Co1–Mn3 pairs at 2.45 Å, none of the Co2–Mn3 pairs at 2.46 Å and none of the Co3–Mn3 pairs at 2.47 Å", "energy_meV_per_magnetic_atom": 80}]}, "structure": {"cell": {"a": 4.033, "c": 9.898}, "sites": [["Mn", "1a", 0, 0, 0], ["Mn", "1b", 0, 0, 0.5], ["Mn", "2d", "1/3", "2/3", 0.1649], ["Co", "2c", 0, 0, 0.2504], ["Co", "2d", "1/3", "2/3", 0.416], ["Co", "2d", "1/3", "2/3", 0.9175], ["Ga", "2d", "1/3", "2/3", 0.6675]], "relaxed_in": "r²SCAN", "starting_structure": "a guess, made by putting other elements into another crystal's structure, and relaxing or resizing it with learned potentials"}, "ground_state": {"method": "r²SCAN", "program": "dft", "energy_above_hull_meV_per_atom": 25}, "notes_on_the_results": {"notes": ["By their coarse meshes of k-points, the list's energies can be several meV off.", "The magnetic order is undecided, since the lowest states are too close to rank with confidence. One of them has a net moment of 4.3 μB per formula unit, and the values are for another. Spins are parallel out to 2.45 Å, and opposed in half of the Co1–Mn2 pairs at 2.47 Å and in none of the Co2–Mn2 pairs at 2.47 Å.", "This is the lowest state found from 51 collinear starts. The list's distances and energies, per Mn or Co atom, are from rougher runs with fewer k-points, on the structure relaxed from parallel spins. With the two compared states relaxed and with the full k-points, this state lies 7.5 meV per Mn or Co atom below parallel spins. The list leaves out further states, from +59 up.", "In its magnetic order, a distortion shifts atoms by up to 0.06 Å, which is averaged out in the structure that is given."]}}